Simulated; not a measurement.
{"formula": "Ni2PdSe6", "space_group": "C2/m", "property": "relaxed structure and formation energy", "method": {"name": "r²SCAN+rVV10", "program": "dft", "known_error": "On layered crystals in our tests, it missed measured formation enthalpies by 0.08 eV per atom and volumes by 1.9% on average. Its competing phases and elements may have used any of our builds. Put on one zero, their energies agreed within 0.13 meV per atom in nine of ten, but about one magnetic run in fifty ended in another state."}, "notes": ["A learned potential took the relaxation's first steps, and DFT finished it. No distortion of lower symmetry was looked for, except any that an order of spins or orbitals brings, so the crystal may be unstable against one.", "The hull is built from a list of measured and predicted phases of these elements, in the same method. Most of those were relaxed by a learned potential and then loosely by DFT, which in a few left the potential's cell as it was.", "In our tests the cohesive energies of 22 transition metals missed by 0.4 eV per atom on average, and a compound carries its elements' errors in proportion.", "The states at the Fermi level are averaged over about 0.1 eV.", "A label such as Se1 counts that element's sites, in the structure's order.", "Our list of phases has no other structure of this formula, so none was compared."], "caution": "Some of these results are doubtful; see the notes after them.", "values": {"formation_energy_eV_per_atom": -0.327, "energy_above_hull_meV_per_atom": 11, "cohesive_energy_eV_per_atom": 3.71, "band_gap_eV": 0.0, "states_at_fermi_level_per_eV_per_atom": 0.42, "unenhanced_sommerfeld_coefficient_mJ_per_K2_per_mol_of_atoms": 0.99, "density_g_per_cm3": 6.89, "volume_Å3_per_atom": 18.68, "magnetic_order": "none", "dimensions_of_bonding": 2, "is_polar": false, "nearest_neighbours_Å": {"Ni–Se": 2.37, "Pd–Se": 2.5}, "neighbours": {"Ni": "6 Se at 2.37 to 2.41 Å [NiSe₆ octahedron, angles 83 to 98°]", "Pd": "6 Se (4 at 2.50 and 2 at 2.52 Å) [PdSe₆ octahedron, angles 81 to 99°]", "Se1": "2 Ni at 2.41 Å and 1 Pd at 2.52 Å", "Se2": "3 Ni (1 at 2.37 and 2 at 2.40 Å)", "Se3": "1 Ni at 2.39 Å and 2 Pd at 2.50 Å"}, "shortest_distances_of_other_pairs_Å": {"Ni–Ni": 3.54, "Pd–Pd": 3.6, "Ni–Pd": 3.66}, "lowest_mixture_of_other_formulas": [{"formula": "NiSe2", "space_group": "Pa-3", "share_of_atoms": 0.667, "formation_energy_eV_per_atom": -0.346, "structure_is_from": "the Materials Project"}, {"formula": "PdSe2", "space_group": "P-3m1", "share_of_atoms": 0.333, "formation_energy_eV_per_atom": -0.323, "structure_is_by_analogy": true}], "energy_above_that_mixture_meV_per_atom": 11}, "structure": {"cell": {"a": 11.696, "b": 3.604, "c": 8.019, "beta": 95.87}, "sites": [["Ni", "4i", 0.3306, 0, 0.6622], ["Pd", "2a", 0, 0, 0], ["Se", "4i", 0.0324, 0, 0.3154], ["Se", "4i", 0.305, 0, 0.3649], ["Se", "4i", 0.3512, 0, -0.0376]], "relaxed_in": "r²SCAN+rVV10", "before_relaxation": {"source": "a calculated one from the Alexandria database", "space_group": "C2/m", "cell": {"a": 10.767, "b": 3.715, "c": 10.639, "beta": 117.07}, "sites": [["Ni", "4i", 0.3318, 0, 0.6616], ["Pd", "2a", 0, 0, 0], ["Se", "4i", 0.1143, 0, 0.4523], ["Se", "4i", 0.2267, 0, 0.2267], ["Se", "4i", 0.447, 0, 0.1321]]}}, "notes_on_the_results": {"notes": ["The crystal's relaxation moved far from the starting structure.", "Through its 6 Se, Ni shares edges with 4 Ni and 2 Pd. Through its 6 Se, Pd shares edges with 4 Ni and 2 Pd.", "The strongest bonds, judged by their lengths, form layers, and the shortest contact between those is Se–Se at 3.08 Å.", "The formation energy is relative to ferromagnetic fcc Ni, fcc Pd (ferromagnetic in r²SCAN+rVV10, unlike the real metal; the moments lower that metal by about 10 meV per Pd atom) and trigonal Se.", "The PdSe₂ in the mixture lies 9 meV per atom below a measured form, which is in space group Pbca (COD 1539273).", "No lower state came from starting with parallel or opposed spins."]}, "run_times": {"relaxation_and_ground_state": ["The learned potential PET-OMat, first guess at the structure, which DFT may not use (9 atoms): 11 s on 4 vCPUs (AMD EPYC).", "r²SCAN+rVV10 single point, 4 runs (9 atoms): from 17 s (200 k-points, light settings) to 19 s (240 k-points, light settings) on 4 vCPUs (AMD EPYC), summing to 73 s.", "r²SCAN+rVV10 single point, 8 runs (spin-polarised, light settings): from 9 s (9 atoms, 200 k-points) to 39 s (18 atoms, 120 k-points) on 16 vCPUs (AMD EPYC), summing to 2.4 min.", "r²SCAN+rVV10 relaxation, 4 runs (9 atoms): from 12 s (240 k-points, 2 steps) to 33 s (588 k-points, 5 steps) on 16 vCPUs (AMD EPYC), summing to 1.8 min.", "r²SCAN+rVV10 single point with band energies (9 atoms, 288 k-points, bands at 353 k-points): 15 s on 16 vCPUs (AMD EPYC).", "Together these used 77 vCPU-minutes."]}}